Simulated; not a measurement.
{"formula": "Ba2Cu15Zn2", "space_group": "R-3m", "property": "optical response and colour of a metal", "method": {"name": "r²SCAN", "program": "dft", "known_error": "In our tests on 21 metals, its reflectance near 633 nm missed the measured one by 4 percentage points in the median, but by 19 to 28 in copper, TiN and AuAl₂, and in an earlier test by 38 in VN."}, "notes": ["The spectrum is that of independent particles, without local fields or spin–orbit coupling. The free electrons' damping isn't calculated, but taken as 0.1 eV. The transitions between bands are smeared by 0.1 eV, and their lifetimes, which would smooth peaks and dips, are left out.", "A reflectance is a flat surface's at normal incidence, and the colour is that of its mirror reflection in daylight. They and ε are means over polarisations. The film is free-standing and has that mean ε, and the sunlight is AM1.5G. The sphere is far smaller than the wavelength, and a value for a range is a mean over photon energy.", "r²SCAN puts the filled d bands of Cu too high, so any transitions from them begin too low, in a true metal by some tenths of an eV.", "The lowest plasmon is taken as the first energy at which ε₁ rises through zero with an ε₂ under 2, or under 5 if that zero is sharp. The strongest peak of energy loss can lie far higher. Over 8 eV ε₁ often grazes zero, so the plasmon can be many eV wide, and another zero could have counted. Its energy hasn't been tested against measurement."], "values": {"unscreened_plasma_energy_of_free_electrons_eV": 3.92, "least_unscreened_plasma_energy_over_polarisations_eV": 3.55, "polarisation_of_plasmon_and_onset": "along c", "lowest_plasmon_eV": 9.86, "interband_onset_eV": null, "reflectance_percent": {"450 nm": 57, "550 nm": 62, "633 nm": 73, "650 nm": 75}, "permittivity_at_633_nm": {"ε1": -13, "ε2": 11}, "interband_ε2": {"0.5 eV": 148, "0.75 eV": 79, "1 eV": 56, "1.25 eV": 35, "1.5 eV": 20, "2 eV": 10, "3 eV": 8.9, "5 eV": 4.8}, "plasmonic_quality_−ε1/ε2_at_633_nm": 1.2, "colour_CIELAB": {"L*": 84, "a*": 4, "b*": 6, "C*": 7}, "sunlight_absorbed_by_an_opaque_piece_percent": 28, "daylight_through_a_10_nm_film_percent": 34, "width_of_hyperbolic_range_eV": 0.0, "absorption_of_a_small_sphere_in_water_um2_per_um3": {"400 to 700 nm": 22, "700 to 1350 nm": 2.9}, "mean_interband_ε2_from_800_to_2500_nm": 60}, "structure": {"cell": {"a": 8.789, "c": 12.747}, "sites": [["Ba", "6c", 0, 0, 0.3534], ["Cu", "9d", 0.5, 0, 0.5], ["Cu", "18f", 0.2837, 0, 0], ["Cu", "18h", 0.1582, 0.8418, 0.1744], ["Zn", "6c", 0, 0, 0.0978]], "relaxed_in": "r²SCAN", "starting_structure": "a guess, made by putting other elements into a known structure and scaling its cell"}, "ground_state": {"method": "r²SCAN", "program": "dft", "energy_above_hull_meV_per_atom": 71, "magnetic_order": "none"}, "notes_on_the_results": {"notes": ["The free electrons' plasma energy is 3.92 eV (3.6 across c and 4.6 along c). The plasmon is given for light polarised along c, where the crystal conducts best. That polarisation's ε₁ first rises through zero at 6.93 eV, but with an ε₂ of 2.7 that is too damped to count as a plasmon. With such a loss a zero counts only if its width is under a fifth of its energy, and this one's width is 4.47 eV. The lowest zero that is sharp, or has little loss, is the plasmon at 9.86 eV.", "For light polarised along c, the ε₂ of the transitions between bands is already over 1 at 0.3 eV, the lowest energy that is looked at, so no onset is given. A clear window, in which it stays under 1 just above the plasmon, is looked for only where the plasmon lies under 5 eV.", "At 633 nm, depending on the polarisation, it reflects 70% across c and 77% along c, a contrast of 7 points.", "The absorption of a small sphere of it in water has no strong, clear peak between 0.5 and 5 eV, but rises to 95 μm² per μm³ by 5 eV. The sphere's plasmon needs ε₁ near −3.5 and a small ε₂.", "From 6.94 eV to 7.20 eV, ε₁ is negative for one polarisation and positive for another. But to count as hyperbolic it has to be larger in size than ε₂ in both, and no such range is 0.05 eV wide. Within that stretch it comes nearest at 7.08 eV, where ε is −0.39 + 2.7i across c and 0.10 + 2.9i along c."]}, "run_times": {"this_property": ["r²SCAN single point with independent-particle optics (19 atoms, 200 k-points, 263 bands, k·p interpolation between the k-points): 2.8 min on 4 vCPUs (Intel Xeon)."]}}